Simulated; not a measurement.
{"formula": "MgIr2Ga", "space_group": "P4/mmm", "property": "electric field gradients and quadrupole couplings", "method": {"name": "r²SCAN", "program": "dft", "known_error": "These runs use's own PAW data, which differ from the ground state's."}, "notes": ["The gradients are for atoms at rest. Vzz is the tensor's principal value of largest size. A coupling is the size of eQVzz/h, for the isotope's tabulated quadrupole moment Q (Stone, IAEA, INDC(NDS)-0833, 2021).", "Spin–orbit coupling is left out, which can move the gradients at and beside Ir. In our tests it moved some heavy elements' by next to nothing, and Bi's in Bi₂Se₃ by over half."], "caution": "Some of these results are doubtful; see the notes after them.", "values": {"sites": {"Mg": {"Vzz_1e21_V_per_m2": -0.62, "asymmetry": 0.0, "isotope": "25Mg", "quadrupole_coupling_size_MHz": 2.98, "highest_NQR_line_MHz": 0.894}, "Ir": {"Vzz_1e21_V_per_m2": -3.7, "asymmetry": 0.32, "Vzz_axis": "at right angles to c", "isotope": "191Ir", "quadrupole_coupling_size_MHz": 73.0, "highest_NQR_line_MHz": 37.1}, "Ga": {"Vzz_1e21_V_per_m2": 2.63, "asymmetry": 0.0, "isotope": "69Ga", "quadrupole_coupling_size_MHz": 10.9, "highest_NQR_line_MHz": 5.43}}}, "structure": {"cell": {"a": 4.291, "c": 3.053}, "sites": [["Mg", "1a", 0, 0, 0], ["Ir", "2e", 0, 0.5, 0.5], ["Ga", "1c", 0.5, 0.5, 0]], "relaxed_in": "r²SCAN", "starting_structure": "a calculated one from the Open Quantum Materials Database"}, "ground_state": {"method": "r²SCAN", "program": "dft", "energy_above_hull_meV_per_atom": 0, "magnetic_order": "none"}, "notes_on_the_results": {"notes": ["By Löwdin's projections in the DFT code, Ir's d orbitals hold 8.33 electrons, and dxy + dx²−y² − (dxz + dyz)/2 − dz² is −0.18, with z along the axis of Vzz. These counts move charge from anions to cations, so they compare only between sites with like neighbours, and to about 0.03 electron. A positive imbalance makes Vzz more positive, but uneven p orbitals, which aren't counted, often outweigh it.", "The gradient at Ir is less sure than the known error says.", "At Mg and Ga, a coarser mesh of k-points may change the gradient by up to a quarter, or by 0.04 × 10²¹ V/m² where it is small."]}, "run_times": {"this_property": ["r²SCAN single point with electric field gradients (4 atoms, 17,576 k-points): 48 s on 4 vCPUs (Intel Xeon).", "r²SCAN single point with electric field gradients on a coarser k-mesh as a check (4 atoms, 7,056 k-points): 48 s on 4 vCPUs (Intel Xeon).", "r²SCAN single point (4 atoms, 3,630 k-points): 17 s on 4 vCPUs (AMD EPYC).", "Together these used 7.5 vCPU-minutes."]}}